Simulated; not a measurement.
{"formula": "Sr3(PO4)2", "space_group": "R-3m", "property": "lattice thermal conductivity", "of": {"temperature_K": 600}, "method": {"name": "the phonons' Boltzmann equation with three-phonon, four-phonon and isotope scattering, and wave-like tunnelling between branches, on forces from r²SCAN", "program": "The DFT code, phono3py 4.13 and FourPhonon 1.3, with our own scripts for the force constants", "known_error": "In our tests near 300 K, some in PBEsol, crystals that were too anharmonic for this method or had imaginary modes came out at 0.3 to 4 times the measured value."}, "notes": ["An element's sites are numbered in the order in which the structure lists them.", "Wavevectors q are in the reciprocal axes of the conventional cell.", "The remaining notes are on the crystal's structure and ground state.", "The gap in r²SCAN is typically 20 to 30% too narrow, by our tests."], "caution": "Some of these results are doubtful; see the notes after them.", "values": {"conductivity_W_per_m_K": null}, "structure": {"cell": {"a": 5.391, "c": 19.821}, "sites": [["Sr", "3a", 0, 0, 0], ["Sr", "6c", 0, 0, 0.2066], ["P", "6c", 0, 0, 0.4067], ["O", "6c", 0, 0, 0.3294], ["O", "18h", 0.156, 0.844, 0.5668]], "relaxed_in": "r²SCAN", "starting_structure": "a measured one from the Crystallography Open Database"}, "ground_state": {"method": "r²SCAN", "program": "dft", "energy_above_hull_meV_per_atom": 0, "magnetic_order": "none"}, "notes_on_the_results": {"notes": ["The conductivity isn't settled, since the calculation gives its phonons a mean width of 8.9% of their frequencies, which is too wide for the method, whose limit is 8%. That width may be the method's error, since the crystal has stiff bonds, with phonons up to 1154 cm⁻¹, and where such bonds swing, as in a molecular ion, this method can overstate four-phonon scattering. Without four-phonon scattering, whose calculated rates are unsure once they are so high, the mean width would be 4.3%. The fitted force constants give no imaginary phonon.", "The solution itself came to 1.13 W/(m K), as a mean over directions. That and the figures below may be far off, and count as no values. In our tests, crystals that were too anharmonic mostly came out at 0.4 to 0.9 times their measured conductivities, but CuI at 4 times. The force constants were fitted to the forces in 88 randomly displaced supercells, with Born charges found by perturbation theory with r²SCAN.", "By direction, the solution came to 1.06 W/(m K) in the plane of a and b, and 1.28 along c.", "The heat capacity is 2.87 MJ/(m³ K). In displacements as large as classical thermal motion's, the cubic forces are 20% of the harmonic ones. The strongest bonds set that figure, which says little of a loosely held atom. Over all the modes, most of which carry little heat, the phonons' widths are on average 8.9% of their frequencies, and would be 4.3% without four-phonon scattering. Four-phonon collisions make 42% of the scattering of those that carry the heat.", "Half of the heat is carried by phonons below 83 cm⁻¹, and nine tenths below 550, in a spectrum that reaches 1154 and whose widest gap runs from 615 to 937. Half is carried by free paths of over 1.6 nm, in modes that hold 2.1% of the heat capacity. Half is carried by phonons that are faster than 2.6 km/s, and half by those that live longer than 0.70 ps. These medians follow whichever modes still carry the heat, so more scattering can raise them.", "By frequency, in steps of 200 cm⁻¹ from zero, the shares of the heat are 82, 5, 6, 1, 0 and 6%. By branch, counted from the lowest at each wavevector, the first 6 carry 11, 23, 14, 5, 7 and 6%, and the other 33 together 33%.", "These are the 8 modes with the largest shares of the heat on this mesh of 729 wavevectors, each with its number of equivalent wavevectors, its frequency, speed and lifetime, and their joint share: branch 2 at q = (1/9, 0, 0), ×6, 26 cm⁻¹, 3.4 km/s, 6.0 ps, 4.5%; branch 2 at q = (1/9, 0, 1/3), ×6, 36 cm⁻¹, 3.5 km/s, 5.2 ps, 3.5%; branch 3 at q = (1/9, 0, 0), ×6, 46 cm⁻¹, 5.6 km/s, 1.6 ps, 3.4%; branch 1 at q = (1/9, 0, 0), ×6, 24 cm⁻¹, 2.9 km/s, 4.9 ps, 2.7%; branch 3 at q = (1/9, 0, 1/3), ×6, 54 cm⁻¹, 5.4 km/s, 1.3 ps, 1.9%; branch 3 at q = (0, 0, 1/3), ×2, 37 cm⁻¹, 6.5 km/s, 3.0 ps, 1.9%; branch 1 at q = (1/9, 0, 1/3), ×6, 33 cm⁻¹, 3.2 km/s, 3.4 ps, 1.8%; branch 2 at q = (0, 1/9, 1/3), ×6, 34 cm⁻¹, 3.5 km/s, 2.8 ps, 1.8%. The modes nearest Γ also stand for the longer waves that the mesh misses, so their shares, and those of the lowest frequencies, depend on the mesh. The four-phonon rates are sampled at random, so the lifetime and share of a mode that is scattered mostly that way can be far off.", "It would be 57% higher without four-phonon scattering, the same with one isotope of each element, and the same by relaxation times, which treat every collision as resisting the flow. Tunnelling between modes gives 45% of it, or 0.51 W/(m K), which is left out of the shares of the heat above. Our own correction for the longest sound waves, which phono3py's mesh samples poorly, gives 6% of the conductivity. In grains of 100 nm, whose walls scatter every phonon, it is 1.10 W/(m K), or 97% as much. Of the heat in those grains, tunnelling aside, half is carried below 91 cm⁻¹ and nine tenths below 568, and the lowest three branches carry 45%. With the bulk crystal's tunnelling, the conductivity within such a grain is 1.03 W/(m K) along a, 1.03 along b and 1.23 along c. Tunnelling isn't calculated again for the mean values without four-phonon scattering, with one isotope of each element and in grains, but is held at 0.51 W/(m K).", "By the fitted force constants, the lowest optical mode at Γ is 65 cm⁻¹, moving the atoms mostly perpendicular to c, with 65% of its kinetic energy on Sr (61% on Sr1) and 32% on O (25% on O1); and the lowest mode of the waves that double the cell, at q = (0, 0, 3/2), is 51 cm⁻¹, moving the atoms mostly perpendicular to c, with 57% of its kinetic energy on Sr (57% on Sr1) and 41% on O (30% on O1 and 11% on O2).", "At 600 K its phonons are strongly damped. Heat then also shifts their frequencies, which is left out, and can change the value by a third or more. The widths and the four-phonon share may be too high, and the conductivity too low, since the crystal has stiff bonds, with phonons up to 1154 cm⁻¹, and where such bonds swing, as in a molecular ion, this method can overstate four-phonon scattering.", "A separate calculation of its harmonic spectrum, by frozen waves, found no imaginary mode at its own wavevectors."]}, "run_times": {"this_property": ["Drawing of randomly displaced supercells: 2 s on 4 vCPUs (AMD EPYC).", "r²SCAN single point, 48 runs: from 7 s (39 atoms, 2×2×2 k-mesh) to 23 s (52 atoms, 6 k-points) on 4 vCPUs (AMD EPYC), summing to 15 min.", "r²SCAN single point, 44 runs: from 7 s (65 atoms, 6 k-points) to 16 s (65 atoms, 12 k-points) on 16 vCPUs (AMD EPYC), summing to 8.1 min.", "r²SCAN DFPT permittivity and Born charges with their ground state (13 atoms, 108 k-points, further k-points of its own for the field's response): 9 s on 16 vCPUs (AMD EPYC).", "phono3py and FourPhonon, phonon Boltzmann transport with three-phonon scattering and randomly sampled four-phonon processes, after a fit of force constants to given forces (13 atoms, 729 three-phonon q-points): 4.0 min on 16 vCPUs (Intel Xeon).", "Together these used 4.2 vCPU-hours."]}}